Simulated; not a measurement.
{"formula": "VO(PO4)", "space_group": "P4_2/mbc", "property": "electric field gradients and quadrupole couplings", "method": {"name": "r²SCAN", "program": "dft", "known_error": "In our tests on 74 crystals, 83 quadrupole couplings of various elements lay typically 10% from the measured ones, and within 25% four times in five, though small ones can be far off."}, "notes": ["The gradients are for atoms at rest. Vzz is the tensor's principal value of largest size. A coupling is the size of eQVzz/h, for the isotope's tabulated quadrupole moment Q (Stone, IAEA, INDC(NDS)-0833, 2021). A site's number counts its element's sites in the structure's order.", "The remaining notes are on the crystal's structure and ground state.", "In our tests on thirteen oxides of pentavalent V, the gap in r²SCAN was from 13% narrower than the measured one to 30% wider, and more often wider."], "structure": {"cell": {"a": 9.094, "c": 8.648}, "sites": [["V", "8h", 0.092, 0.2492, 0], ["P", "4b", 0, 0, 0.25], ["P", "4d", 0, 0.5, 0.25], ["O", "8h", 0.2528, 0.3092, 0], ["O", "16i", 0.0042, 0.6378, 0.149], ["O", "16i", 0.0968, 0.0992, 0.1495]], "relaxed_in": "r²SCAN", "starting_structure": "a calculated one from the Materials Project"}, "values": {"sites": {"V": {"Vzz_1e21_V_per_m2": 1.99, "asymmetry": 0.24, "Vzz_axis": "at right angles to c", "isotope": "51V", "quadrupole_coupling_size_MHz": 2.5, "highest_NQR_line_MHz": 0.533}, "P1": {"Vzz_1e21_V_per_m2": -0.43, "asymmetry": 0.0}, "P2": {"Vzz_1e21_V_per_m2": 1.19, "asymmetry": 0.23}, "O1": {"Vzz_1e21_V_per_m2": -0.64, "asymmetry": 0.29, "isotope": "17O", "quadrupole_coupling_size_MHz": 0.395, "highest_NQR_line_MHz": 0.117}, "O2": {"Vzz_1e21_V_per_m2": 10.4, "asymmetry": 0.1, "isotope": "17O", "quadrupole_coupling_size_MHz": 6.46, "highest_NQR_line_MHz": 1.94}, "O3": {"Vzz_1e21_V_per_m2": 9.89, "asymmetry": 0.25, "isotope": "17O", "quadrupole_coupling_size_MHz": 6.13, "highest_NQR_line_MHz": 1.82}}}, "ground_state": {"method": "r²SCAN", "program": "dft", "energy_above_hull_meV_per_atom": 11, "magnetic_order": "none"}, "notes_on_the_results": {"notes": ["By Löwdin's projections, V's d orbitals hold 3.16 electrons, and dxy + dx²−y² − (dxz + dyz)/2 − dz² is −0.20, with z along the axis of Vzz. These counts move charge from anions to cations, so they compare only between sites with like neighbours, and to about 0.03 electron. A positive imbalance makes Vzz more positive, but uneven p orbitals, which aren't counted, often outweigh it.", "The remaining notes are on the crystal's structure and ground state.", "The crystal lies 11 meV per atom above another structure of this formula, a measured one (COD 1526138) in space group Pnma."]}, "run_times": {"this_property": ["r²SCAN single point with electric field gradients (56 atoms, 54 k-points): 18 s on 16 vCPUs (AMD EPYC).", "r²SCAN single point (56 atoms, 54 k-points): 29 s on 16 vCPUs (AMD EPYC).", "Together these used 13 vCPU-minutes."]}}